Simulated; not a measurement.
{"formula": "CsScUSe5", "space_group": "Cmcm", "property": "relaxed structure and formation energy", "method": {"name": "r²SCAN+rVV10", "program": "dft", "known_error": "On compounds of Pa to Cm in our tests, with or without rVV10, it missed over 50 measured formation enthalpies by 0.07 to 0.08 eV per atom and 147 volumes by 2.2% on average."}, "notes": ["A learned potential took the relaxation's first steps, and DFT finished it. No distortion of lower symmetry was looked for, except any that an order of spins or orbitals brings, so the crystal may be unstable against one.", "The values with spin–orbit coupling rest on a further run, with no atom moved and the spins started along c. All the others leave it out. With Pa to Cm we haven't tested the coupling's effect on the formation energy against measurement, and it can differ much between functionals and between programs.", "The hull is built from a list of measured and predicted phases of these elements, in the same method. Most of those were relaxed by a learned potential and then loosely by DFT, which in a few left the potential's cell as it was.", "In our tests the cohesive energies of 22 transition metals missed by 0.4 eV per atom on average, and a compound carries its elements' errors in proportion.", "In our tests the cohesive energies of Th to Cm missed by up to 1 eV per atom.", "A label such as Se1 counts that element's sites, in the structure's order.", "The formation energy is relative to bcc Cs, hcp Sc (ferromagnetic in r²SCAN+rVV10, unlike the real metal; the moments lower that metal by about 40 meV per Sc atom), α-U and trigonal Se.", "Our list of phases has no other structure of this formula, so none was compared.", "A partly filled 5f shell has several states in r²SCAN, and a calculation can end in one that is up to 0.1 eV per atom above the lowest, with another gap and another ranking of the magnetic orders.", "The moments on uranium are the spins alone, without the orbital moment, which opposes the spin and is usually as large or larger. The real moments on uranium, and their order, may be quite different, or they may vanish.", "Uranium has no stable isotope, so this crystal is radioactive.", "Its gap is called direct or indirect in the zone of the magnetic cell, which is twice as large as the crystal's primitive cell and folds its bands. r²SCAN puts the filled 5f levels of uranium too high and the empty ones too low, so the real gap may be much wider than r²SCAN's.", "r²SCAN+rVV10 can choose the wrong magnetic order, or give one to a crystal that really has none."], "values": {"formation_energy_eV_per_atom": -1.582, "energy_above_hull_meV_per_atom": 0, "cohesive_energy_eV_per_atom": 4.65, "band_gap_eV": 0.74, "gap_is_direct": true, "least_direct_gap_eV": 0.74, "density_g_per_cm3": 5.86, "volume_Å3_per_atom": 28.7, "magnetic_order": "antiferromagnetic", "kind_of_order_is_decided_in_this_method": true, "net_moment_μB_per_formula_unit": 0.0, "formation_energy_with_spin_orbit_eV_per_atom": -1.583, "band_gap_with_spin_orbit_eV": 0.68, "dimensions_of_bonding": 3, "is_polar": false, "nearest_neighbours_Å": {"Se–Se": 2.37, "Sc–Se": 2.7, "U–Se": 2.9, "Cs–Se": 3.59}, "neighbours": {"Cs": "11 Se at 3.59 to 4.24 Å and 2 Cs at 4.02 Å", "Sc": "6 Se (2 at 2.70 and 4 at 2.72 Å) [ScSe₆ octahedron, angles 85 to 95°]", "U": "8 Se (2 at 2.90, 2 at 2.93 and 4 at 2.94 Å)", "Se1": "2 Sc at 2.70 Å, 2 U at 2.90 Å and 1 Cs at 3.88 Å", "Se2": "1 Se at 2.37 Å, 2 U at 2.94 Å and 3 Cs (2 at 3.76 and 1 at 4.24 Å)", "Se3": "2 Sc at 2.72 Å, 1 U at 2.93 Å and 2 Cs at 3.59 Å"}, "lowest_mixture_of_other_formulas": [{"formula": "CsU2Se6", "space_group": "Immm", "share_of_atoms": 0.562, "formation_energy_eV_per_atom": -1.38, "structure_is_from": "our own calculations"}, {"formula": "CsSc3Se5", "space_group": "Pnma", "share_of_atoms": 0.375, "formation_energy_eV_per_atom": -1.97, "structure_is_by_analogy": true}, {"formula": "Cs2Se5", "space_group": "P2_12_12_1", "share_of_atoms": 0.036, "formation_energy_eV_per_atom": -0.75, "structure_is_from": "the Materials Project"}, {"formula": "Cs2Se3", "space_group": "Cmc2_1", "share_of_atoms": 0.026, "formation_energy_eV_per_atom": -1.013, "structure_is_from": "the Materials Project"}], "energy_above_that_mixture_meV_per_atom": -13}, "structure": {"cell": {"a": 4.016, "b": 21.453, "c": 10.66}, "sites": [["Cs", "4c", 0, 0.1605, 0.25], ["Sc", "4a", 0, 0, 0], ["U", "4c", 0, 0.382, 0.25], ["Se", "4c", 0, 0.9794, 0.25], ["Se", "8f", 0, 0.2018, 0.6391], ["Se", "8f", 0, 0.4152, 0.5162]], "relaxed_in": "r²SCAN+rVV10", "before_relaxation": {"source": "a calculated one from the Materials Project", "space_group": "Cmcm", "cell": {"a": 4.159, "b": 21.698, "c": 10.714}, "sites": [["Cs", "4c", 0, 0.1586, 0.25], ["Sc", "4a", 0, 0, 0], ["U", "4c", 0, 0.3833, 0.25], ["Se", "4c", 0, 0.9786, 0.25], ["Se", "8f", 0, 0.1952, 0.6386], ["Se", "8f", 0, 0.4172, 0.5136]]}}, "notes_on_the_results": {"notes": ["Through its 6 Se, Sc shares edges with 2 Sc and 4 U, and corners with 2 Sc (Sc–Se–Sc 161°). Through its 8 Se, U shares faces with 2 U, and edges with 4 Sc. That count leaves out Cs.", "The relaxed crystal is itself among the listed phases, one from the Materials Project, and the Materials Project or the COD lists a sample in its space group."]}, "run_times": {"relaxation_and_ground_state": ["r²SCAN+rVV10 single point, 2 runs (16 atoms): 35 s (40 k-points, light settings) and 87 s (24 k-points, spin-polarised) on 4 vCPUs (AMD EPYC).", "r²SCAN+rVV10 single point, 12 runs (spin-polarised): from 19 s (16 atoms, 40 k-points, light settings) to 2.4 min (32 atoms, 40 k-points) on 16 vCPUs (AMD EPYC), summing to 12 min.", "r²SCAN+rVV10 relaxation, 2 runs (spin-polarised): 3.1 min (16 atoms, 40 k-points, 7 steps) and 7.3 min (32 atoms, 24 k-points, 6 steps) on 16 vCPUs (AMD EPYC).", "r²SCAN+rVV10 single point with band energies, 3 runs (32 atoms, spin-polarised): from 1.7 min (12 k-points, bands at 14 k-points) to 12 min (40 k-points, bands at 81 k-points) on 16 vCPUs (AMD EPYC), summing to 18 min.", "r²SCAN+rVV10+SOC single point with band energies (32 atoms, 12 k-points, bands at 14 k-points): 22 min on 16 vCPUs (AMD EPYC).", "Together these used 17 vCPU-hours."]}}